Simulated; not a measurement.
{"formula": "LaCuPCl", "space_group": "R-3m", "property": "spin–orbit splittings at the band edges", "method": {"name": "r²SCAN with spin–orbit coupling", "program": "dft", "known_error": "In our tests on 11 semiconductors with no atom heavier than tellurium, r²SCAN's split-off energies were typically 5% under the measured ones (in Carrier and Wei, arXiv:cond-mat/0403409), while its gaps are usually too narrow, and its spin splittings have had only one test against measurement (Sakano et al., arXiv:1205.3005)."}, "notes": ["The bands, and so the gap, were made self-consistent with spin–orbit coupling, with no atom moved.", "The crystal has an inversion, which with time reversal keeps every level twofold, so no band's spins are split.", "Coordinates of k are in the reciprocal axes of the conventional cell.", "The remaining notes are on the crystal's structure and ground state.", "r²SCAN+rVV10 puts Cu's and Ag's filled d levels too high, so such a compound's gap is typically 0.6 to 1.1 eV too narrow, and can close."], "values": {"r²SCAN_gap_without_the_coupling_eV": 0.97, "r²SCAN_gap_with_the_coupling_eV": 0.95, "valence_top_at": "Γ", "conduction_bottom_at": "zone-boundary point k = (0.5, 0, 0.5)", "valence_spin_splitting_meV": 0, "valence_spin_splitting_coefficient_α_eV_Å": 0, "conduction_spin_splitting_meV": 0, "conduction_spin_splitting_coefficient_α_eV_Å": 0}, "structure": {"cell": {"a": 4.088, "c": 37.631}, "sites": [["La", "6c", 0, 0, 0.0831], ["Cu", "6c", 0, 0, 0.31], ["P", "6c", 0, 0, 0.3729], ["Cl", "6c", 0, 0, 0.2039]], "relaxed_in": "r²SCAN+rVV10", "starting_structure": "a calculated one from the Alexandria database"}, "ground_state": {"method": "r²SCAN+rVV10", "program": "dft", "energy_above_hull_meV_per_atom": 55, "magnetic_order": "none"}, "notes_on_the_results": {"notes": ["Without the coupling, neither edge is a threefold level that lies clear of the other bands, so no split-off energy is given."]}, "run_times": {"this_property": ["r²SCAN single point, 2 runs (8 atoms): 8 s (64 k-points) and 13 s (256 k-points) on 4 vCPUs (Intel Xeon).", "r²SCAN single point with band energies, 2 runs (8 atoms, 64 k-points): 8 s (bands at 8 k-points) and 12 s (bands at 49 k-points) on 4 vCPUs (Intel Xeon).", "r²SCAN+SOC single point with band energies (8 atoms, 64 k-points, with a search for the band edges over many further k-points): 13 s on 16 vCPUs (Intel Xeon).", "Together these used 6.2 vCPU-minutes."]}}